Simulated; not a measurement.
{"formula": "NaBaP3O9", "space_group": "P2_12_12_1", "property": "relaxed structure and formation energy", "method": {"name": "r²SCAN", "program": "dft", "known_error": "On oxides and halides in our tests, it missed measured formation enthalpies by 0.07 eV per atom and volumes by 1% on average. Its competing phases and elements may have used any of our builds. Put on one zero, their energies agreed within 0.13 meV per atom in nine of ten, but about one magnetic run in fifty ended in another state."}, "notes": ["A learned potential took the relaxation's first steps, and DFT finished it. No distortion of lower symmetry was looked for, except any that an order of spins or orbitals brings, so the crystal may be unstable against one.", "The hull is built from a list of measured and predicted phases of these elements, in the same method. Most of those were relaxed by a learned potential and then loosely by DFT, which in a few left the potential's cell as it was.", "A label such as P1 counts that element's sites, in the structure's order.", "The formation energy is relative to bcc Na, bcc Ba, black P (measured enthalpies usually start from red P or else from white P, which lies higher) and O₂ molecules.", "Our list of phases has no other structure of this formula, so none was compared.", "The gap in r²SCAN is typically 20 to 30% too narrow, by our tests."], "structure": {"cell": {"a": 5.773, "b": 11.09, "c": 12.32}, "sites": [["Na", "4a", 0.102, 0.0245, 0.3647], ["Ba", "4a", 0.0965, 0.3925, 0.4176], ["P", "4a", 0.09, 0.2996, 0.6854], ["P", "4a", 0.1022, 0.6512, 0.6438], ["P", "4a", 0.115, 0.9121, 0.6292], ["O", "4a", 0.0106, 0.0611, 0.9275], ["O", "4a", 0.0218, 0.999, 0.5481], ["O", "4a", 0.0846, 0.1805, 0.7593], ["O", "4a", 0.0816, 0.4028, 0.7766], ["O", "4a", 0.1062, 0.7785, 0.58], ["O", "4a", 0.1224, 0.8038, 0.8846], ["O", "4a", 0.1576, 0.062, 0.1807], ["O", "4a", 0.169, 0.3741, 0.1943], ["O", "4a", 0.1845, 0.6931, 0.1271]], "relaxed_in": "r²SCAN", "before_relaxation": {"source": "a measured one from the Crystallography Open Database", "space_group": "P2_12_12_1", "cell": {"a": 5.785, "b": 11.055, "c": 12.278}, "sites": [["Na", "4a", 0.1016, 0.0236, 0.3643], ["Ba", "4a", 0.0985, 0.392, 0.4193], ["P", "4a", 0.0905, 0.2992, 0.6863], ["P", "4a", 0.1043, 0.6526, 0.6424], ["P", "4a", 0.1152, 0.9134, 0.629], ["O", "4a", 0.0069, 0.0623, 0.9303], ["O", "4a", 0.0216, 0.9992, 0.5478], ["O", "4a", 0.0799, 0.1804, 0.7622], ["O", "4a", 0.085, 0.4043, 0.7769], ["O", "4a", 0.1114, 0.7794, 0.5791], ["O", "4a", 0.1168, 0.8027, 0.8846], ["O", "4a", 0.1548, 0.0595, 0.1807], ["O", "4a", 0.1622, 0.3703, 0.1937], ["O", "4a", 0.18, 0.6929, 0.1306]]}}, "values": {"formation_energy_eV_per_atom": -2.626, "energy_above_hull_meV_per_atom": 0, "cohesive_energy_eV_per_atom": 5.4, "band_gap_eV": 6.32, "gap_is_direct": true, "least_direct_gap_eV": 6.32, "density_g_per_cm3": 3.35, "volume_Å3_per_atom": 14.08, "magnetic_order": "none", "dimensions_of_bonding": 3, "is_polar": false, "nearest_neighbours_Å": {"P–O": 1.48, "Na–O": 2.32, "Ba–O": 2.67}, "neighbours": {"Na": "6 O at 2.32 to 2.55 Å [NaO₆ octahedron, angles 72 to 114°; 1 more O at 3.18 Å]", "Ba": "8 O at 2.67 to 3.03 Å [1 more O at 3.41 Å]", "P1, P2 and P3": "4 O at 1.48 to 1.64 Å", "O1, O2, O7 and O8": "1 P at 1.48 to 1.49 Å, 1 Na at 2.32 to 2.55 Å and 1 Ba at 2.67 to 2.79 Å", "O3, O4 and O5": "2 P at 1.60 to 1.64 Å (124 to 129° apart)", "O6 and O9": "1 P at 1.49 to 1.50 Å, 1 Na at 2.49 to 2.50 Å and 2 Ba at 2.75 to 3.03 Å"}, "shortest_distances_of_other_pairs_Å": {"Na–Ba": 3.94}, "lowest_mixture_of_other_formulas": [{"formula": "BaP2O6", "space_group": "P2_1/c", "share_of_atoms": 0.643, "formation_energy_eV_per_atom": -2.737, "structure_is_from": "the Materials Project"}, {"formula": "NaPO3", "space_group": "P-1", "share_of_atoms": 0.357, "formation_energy_eV_per_atom": -2.407, "structure_is_from": "the Materials Project"}], "energy_above_that_mixture_meV_per_atom": -7}, "measured": ["Measured at an unlisted temperature: a = 5.785 Å, b = 11.055 Å and c = 12.278 Å (Martin and Mitschler, Acta Crystallographica B 28, 2348, 1972; COD 2107409). The relaxed volume is 0.5% larger. In the measured cell, the relaxed fractional coordinates put every atom within 0.06 Å of its measured place.", "Measured: volume 14.02 Å³/atom (diffraction)."], "notes_on_the_results": {"notes": ["Through its 6 O, Na shares edges with 4 Ba, and corners with 6 P. Through its 8 O, Ba shares edges with 4 Na, 2 Ba and 1 P, and corners with 6 P. Through its 4 O, P1 shares an edge with 1 Ba, and corners with 2 Na, 2 Ba and 2 P (P–O–P 124 to 126°). Through their 4 O, P2 and P3 each share corners with 2 Na, 2 Ba and 2 P (P–O–P 124 to 129°).", "The relaxed crystal is itself among the listed phases, one from the Materials Project, and the Materials Project or the COD lists a sample in its space group.", "No moments survive from a start with parallel spins.", "The band gap is direct, at Γ. The valence bands are as high at a point near k = (0.38, 0.17, 0.06), to within 0.01 eV. Here k is in the reciprocal axes of the conventional cell."]}, "run_times": {"relaxation_and_ground_state": ["The learned potential PET-MAD, first guess at the structure, which DFT may not use (56 atoms): 19 s on 4 vCPUs (AMD EPYC).", "r²SCAN single point, 2 runs (56 atoms): 25 s (12 k-points, spin-polarised) and 26 s (60 k-points) on 16 vCPUs (AMD EPYC).", "r²SCAN relaxation (56 atoms, 12 k-points, 7 steps): 28 s on 16 vCPUs (AMD EPYC).", "r²SCAN single point with band energies, 2 runs (56 atoms, 12 k-points): 48 s (bands at 51 k-points) and 48 s (bands at 27 k-points) on 16 vCPUs.", "Together these used 48 vCPU-minutes."]}}